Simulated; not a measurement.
{"formula": "K2VI4Br2", "space_group": "C2/m", "property": "Bader charges", "method": {"name": "r²SCAN+U+rVV10 (U = 1 eV on V), with Bader's analysis of the density", "program": "our DFT code", "known_error": "In our tests on over 100 crystals, our DFT code's and VASP's mean charges of an element differed by 0.01 e in the median, and by about 0.3 e at most, in perchlorates, where our DFT code's match a calculation with all the electrons."}, "notes": ["A Bader charge is not an oxidation state: in a salt it's usually smaller, and in an alloy it also counts how the atoms share the space.", "Our own script averages the atoms' charges, and gives any maximum of the density on a bond between two like atoms of a non-metal or metalloid to those atoms.", "The values leave out spin–orbit coupling.", "The remaining notes are on the crystal's structure and ground state.", "The ground state's two gaps alone don't show whether spin–orbit coupling has inverted the bands.", "In our tests on five chlorides and bromides, the gap in r²SCAN with a U was up to 1.5 eV too narrow.", "r²SCAN+U+rVV10 can choose the wrong magnetic order, or give one to a crystal that really has none.", "A U can give moments to a compound with one d electron that really has none, as it does the metal SrVO₃, and VO₂, whose ions really pair."], "caution": "The crystal's structure or ground state is in some doubt; see the notes after the results.", "values": {"mean_charges_e": {"K": 0.86, "V": 1.59, "I": -0.56, "Br": -0.53}, "mean_basin_volumes_Å3": {"K": 23.2, "V": 10.3, "I": 46.6, "Br": 35.2}}, "structure": {"cell": {"a": 12.575, "b": 8.106, "c": 8.118, "beta": 130.73}, "sites": [["K", "4i", 0.2494, 0, 0.782], ["V", "2a", 0, 0, 0], ["I", "8j", 0.0266, 0.241, 0.2662], ["Br", "4i", 0.2502, 0, 0.215]], "relaxed_in": "r²SCAN+U+rVV10 (U = 1 eV on V)", "starting_structure": "a calculated one, made by putting other elements into a structure from the Materials Project or the Crystallography Open Database and relaxing it with the learned potential PET-OMat"}, "ground_state": {"method": "r²SCAN+U+rVV10", "program": "our DFT code", "energy_above_hull_meV_per_atom": 84, "magnetic_order": "ferromagnetic", "kind_of_order_is_decided_in_this_method": false}, "notes_on_the_results": {"notes": ["The remaining notes are on the crystal's structure and ground state.", "The magnetic order is undecided, since the lowest states are too close to rank with confidence. The spins lie 7.4 Å or more apart and hardly couple, so they would be paramagnetic at all but the lowest temperatures."]}, "run_times": {"this_property": ["Our DFT code, r²SCAN+U+rVV10 single point with Bader charges (9 atoms, 128 k-points, spin-polarised): 49 s on 16 vCPUs (Intel Xeon)."]}}